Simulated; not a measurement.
{"title": "The residual resistivity of amorphous PdAl", "composition, at.%": {"Pd": 50.0, "Al": 50.0}, "the perfect crystal": "PdAl (B20), P2_13 (198)", "series": ["The residual resistivity of amorphous Pd–Al", "The residual resistivity of PdAl (B20) as it loses its order", "The residual resistivity of amorphous aluminides"], "method": "The Kubo–Greenwood formula, summed by our own script on the levels and velocities of plane-wave PAW DFT in VASP 6.6.1, in r²SCAN, PBEsol and LDA, all on structures that PBEsol relaxed at 400 eV on 2×2×2 k-points. Each method has one self-consistent run on each cell, on 8 other inequivalent k-points, at 400 eV, with a Gaussian smearing of 0.1 eV and the PBE PAW datasets Al and Pd. These cells have no spin, since PBEsol, begun with parallel moments, had kept none over 0.15 μB by the end of its relaxation, though its iterations can lose weak ones. A periodic cell conducts perfectly by itself, so each one's conductivity, as a mean over directions, was summed with an added scattering rate η of 0.1 to 0.5 eV (a Lorentzian's half width), and fitted to 1/(ρ + aη) + cη. The result is the cells' mean ρ, and the extrapolation is our own. The atoms are at rest, so it leaves out phonons, as well as grain boundaries, surfaces, spin–orbit coupling and localisation beyond the cell.", "structures found by": "Three glasses of 140 atoms in a cube were quenched on the learned potential PET-MAD-XS, which has no spin, with every mass set to 40 u. Each random packing was held at 3200 K for 4 ps, cooled to 960 K at a fixed volume, in 5 or 20 ps, and then further at zero pressure. The learned potential PET-MAD relaxed its atoms, and PBEsol then relaxed those and its volume. That is a far faster quench than any real one, and a deposited film may be less dense, differently ordered, partly crystalline or of several phases.", "our tests": "We haven't tested the size of the glass's cell, or the speed of its quench.", "lab check": "This method missed its lab check on glasses. r²SCAN (or PBEsol, for one with moments) was off by a factor of 1.5 on average, where our limit for passing is 1.35, against the measured resistivities of 14 amorphous alloys of transition metals with Si, Al or N. It was too low for 12 of them, and sevenfold too low for the richest in Si. It also put two of Ti with Si in the wrong order, among three pairs that differ only in composition. All were of two elements, only one had N, and none had Cu, Ru, Rh, Ir, B, C, O or two transition metals.", "results": {"r²SCAN": {"the residual resistivity, in µΩ·cm": 103, "the same from each cell alone, µΩ·cm": [107, 98.5, 105], "the same from η of 0.2 to 0.6 eV, µΩ·cm": 111, "states at the Fermi level, per eV and atom": 0.28, "the perfect crystal's states there": 0.25, "energy over the perfect crystal, eV per atom": 0.214}, "PBEsol": {"the residual resistivity, in µΩ·cm": 101, "the same from each cell alone, µΩ·cm": [104, 96.3, 102], "the same from η of 0.2 to 0.6 eV, µΩ·cm": 108, "states at the Fermi level, per eV and atom": 0.3, "the perfect crystal's states there": 0.26, "energy over the perfect crystal, eV per atom": 0.213}, "LDA": {"the residual resistivity, in µΩ·cm": 99.6, "the same from each cell alone, µΩ·cm": [102, 95.5, 101], "the same from η of 0.2 to 0.6 eV, µΩ·cm": 106, "states at the Fermi level, per eV and atom": 0.3, "the perfect crystal's states there": 0.26, "energy over the perfect crystal, eV per atom": 0.218}}, "the methods' range, as % of their mean": 3, "each element's rough share of the states at the Fermi level within the atoms' spheres, in r²SCAN, %": {"Pd": 83, "Al": 17}, "the relaxed cells, in PBEsol": {"density, g/cm³": 7.46, "the perfect crystal's density, g/cm³": 7.78, "swelling over the perfect crystal with as many atoms, % by volume (unsure by 0.5 points or more)": 4.2, "shortest and typical distance from an atom of the first element to the nearest of the second, Å": {"Al–Al": [2.6, 2.74], "Al–Pd": [2.38, 2.49], "Pd–Pd": [2.62, 2.78]}}, "the first cell": {"vectors, Å": [[12.755, 0.0, 0.0], [0.0, 12.755, 0.0], [0.0, 0.0, 12.755]], "atoms, Å": [["Al", 3.24, 8.2, 2.35], ["Al", 0.89, 6.46, 2.64], ["Al", 4.95, 1.11, 0.58], ["Al", 7.65, 2.96, 1.2], ["Al", 9.6, 9.24, 2.46], ["Al", 6.89, 9.43, 4.0], ["Al", 2.9, 8.78, 5.47], ["Al", 4.76, 1.74, 9.42], ["Al", 9.5, 12.45, 8.08], ["Al", 11.43, 1.31, 6.72], ["Al", 3.36, 3.62, 3.27], ["Al", 7.72, 0.11, 12.61], ["Al", 7.27, 4.71, 11.54], ["Al", 1.11, 11.15, 8.36], ["Al", 0.96, 6.57, 11.02], ["Al", 1.54, 4.58, 0.3], ["Al", 3.23, 3.25, 7.14], ["Al", 0.77, 9.15, 3.53], ["Al", 9.56, 9.13, 7.79], ["Al", 0.87, 5.29, 7.02], ["Al", 8.66, 11.57, 3.63], ["Al", 11.94, 4.28, 11.33], ["Al", 11.28, 2.75, 8.91], ["Al", 7.27, 3.21, 9.1], ["Al", 2.09, 11.75, 3.96], ["Al", 0.92, 10.07, 12.58], ["Al", 9.39, 8.41, 5.16], ["Al", 3.56, 6.21, 4.33], ["Al", 7.38, 8.22, 1.28], ["Al", 5.06, 10.47, 1.66], ["Al", 4.46, 1.42, 5.02], ["Al", 0.69, 1.48, 9.88], ["Al", 3.31, 8.49, 11.71], ["Al", 12.7, 2.58, 4.68], ["Al", 9.53, 2.98, 5.22], ["Al", 5.64, 12.19, 10.83], ["Al", 2.61, 5.35, 9.18], ["Al", 5.38, 6.85, 10.42], ["Al", 6.82, 6.1, 5.07], ["Al", 3.24, 11.17, 9.88], ["Al", 5.55, 10.45, 6.29], ["Al", 9.85, 12.41, 10.87], ["Al", 5.27, 7.98, 7.87], ["Al", 10.7, 0.78, 3.18], ["Al", 11.77, 10.47, 10.59], ["Al", 8.78, 2.3, 11.26], ["Al", 7.24, 0.43, 6.95], ["Al", 9.94, 5.56, 2.39], ["Al", 12.66, 11.5, 2.35], ["Al", 7.53, 8.38, 9.45], ["Al", 3.54, 3.23, 11.79], ["Al", 9.51, 5.78, 7.8], ["Al", 5.4, 5.09, 7.65], ["Al", 12.03, 8.8, 5.74], ["Al", 6.57, 12.73, 2.32], ["Al", 6.03, 9.5, 12.13], ["Al", 11.73, 7.45, 9.41], ["Al", 2.14, 12.72, 0.72], ["Al", 12.03, 5.22, 4.56], ["Al", 9.84, 6.37, 11.17], ["Al", 7.26, 10.91, 8.54], ["Al", 1.34, 8.09, 7.71], ["Al", 6.93, 2.45, 5.04], ["Al", 5.3, 6.65, 0.39], ["Al", 5.69, 4.98, 2.75], ["Al", 12.04, 0.04, 12.73], ["Al", 9.76, 9.84, 12.53], ["Al", 11.31, 11.35, 6.5], ["Al", 11.87, 3.06, 0.86], ["Al", 1.48, 0.65, 6.34], ["Pd", 11.23, 1.83, 11.2], ["Pd", 9.73, 4.26, 0.03], ["Pd", 7.32, 5.84, 9.16], ["Pd", 7.56, 5.62, 1.16], ["Pd", 7.85, 10.81, 10.99], ["Pd", 3.29, 7.7, 9.34], ["Pd", 11.65, 6.82, 6.99], ["Pd", 7.96, 4.24, 3.56], ["Pd", 8.19, 10.51, 6.14], ["Pd", 5.25, 8.03, 5.48], ["Pd", 3.38, 9.93, 7.67], ["Pd", 5.36, 4.03, 0.44], ["Pd", 11.9, 8.12, 11.83], ["Pd", 1.49, 7.68, 0.54], ["Pd", 1.05, 10.52, 5.92], ["Pd", 5.32, 9.76, 9.79], ["Pd", 0.74, 2.71, 7.55], ["Pd", 3.46, 0.73, 11.33], ["Pd", 8.34, 1.45, 3.23], ["Pd", 9.75, 1.43, 0.75], ["Pd", 5.59, 2.4, 2.84], ["Pd", 7.53, 7.35, 11.7], ["Pd", 10.77, 3.34, 3.08], ["Pd", 1.02, 2.12, 12.23], ["Pd", 5.65, 2.38, 7.21], ["Pd", 12.0, 9.23, 1.55], ["Pd", 9.08, 2.21, 7.64], ["Pd", 2.17, 1.52, 4.09], ["Pd", 9.8, 7.4, 0.72], ["Pd", 11.03, 10.43, 4.14], ["Pd", 4.33, 10.17, 3.95], ["Pd", 9.64, 5.78, 5.24], ["Pd", 2.29, 10.41, 1.88], ["Pd", 5.2, 12.32, 8.19], ["Pd", 2.54, 0.42, 8.52], ["Pd", 2.6, 2.98, 9.58], ["Pd", 1.07, 11.98, 11.0], ["Pd", 4.92, 4.18, 5.22], ["Pd", 7.65, 0.54, 9.58], ["Pd", 3.33, 5.9, 11.66], ["Pd", 11.77, 12.53, 9.0], ["Pd", 9.6, 4.24, 9.86], ["Pd", 0.82, 3.99, 2.66], ["Pd", 11.95, 9.59, 8.16], ["Pd", 7.62, 10.7, 1.24], ["Pd", 3.27, 6.26, 6.84], ["Pd", 5.11, 4.26, 10.06], ["Pd", 12.51, 5.12, 9.16], ["Pd", 6.37, 12.34, 4.78], ["Pd", 1.94, 4.17, 5.19], ["Pd", 12.49, 12.73, 4.72], ["Pd", 10.29, 11.58, 1.51], ["Pd", 3.56, 12.07, 5.91], ["Pd", 1.2, 9.23, 10.17], ["Pd", 9.81, 8.84, 10.26], ["Pd", 6.28, 2.02, 11.49], ["Pd", 0.24, 1.21, 2.14], ["Pd", 3.77, 10.85, 12.28], ["Pd", 11.24, 3.97, 6.69], ["Pd", 5.49, 7.5, 2.82], ["Pd", 1.1, 7.09, 5.08], ["Pd", 7.63, 4.38, 6.67], ["Pd", 3.32, 5.71, 1.77], ["Pd", 9.48, 0.24, 5.54], ["Pd", 2.96, 2.32, 1.31], ["Pd", 12.07, 5.73, 0.76], ["Pd", 11.33, 7.5, 3.61], ["Pd", 4.11, 12.69, 2.7], ["Pd", 7.71, 7.64, 6.96], ["Pd", 8.25, 7.22, 3.34]]}, "notes_on_the_results": {"doubts": ["A glass began to crystallise in its first quench, and was cooled again faster."]}, "run_times": ["melting and quenching, on the learned potential PET-MAD-XS, 3 runs (140 atoms): 1,386 to 1,641 s each on 4 vCPUs (AMD EPYC).", "relaxations with the learned potential PET-MAD, and not DFT, 4 runs (140 to 192 atoms): 16 to 50 s each on 4 vCPUs (AMD EPYC, Intel Xeon).", "PBEsol test for moments, in VASP, 4 runs (140 to 192 atoms): 309 to 978 s each on 32 vCPUs (AMD EPYC, Intel Xeon).", "PBEsol relaxation, in VASP, 6 runs (140 to 192 atoms): 194 to 2,013 s each on 32 vCPUs (AMD EPYC, Intel Xeon).", "r²SCAN single point with optical matrix elements, in VASP, 6 runs (140 to 192 atoms): 966 to 1,327 s each on 32 vCPUs (AMD EPYC, Intel Xeon).", "PBEsol single point with optical matrix elements, in VASP, 6 runs (140 to 192 atoms): 438 to 1,289 s each on 32 vCPUs (AMD EPYC).", "LDA single point with optical matrix elements, in VASP, 6 runs (140 to 192 atoms): 430 to 1,459 s each on 32 vCPUs (AMD EPYC, Intel Xeon)."]}